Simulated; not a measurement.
{"step": "Ru(Me-amd)2(CO)2* → Ru(CH3NC(CH3)NCH2)(Me-amd)(CO)2* + H*", "covered_by": "H*, 16 in the cell, or 10.1 a nm²", "abbreviations": {"Me-amd": "N,N'-dimethylacetamidinate, C4H9N2"}, "face": "Ru(0001)", "about": "Part of a network of reactions for the thermal atomic layer deposition of Ru on itself. The slab was cut from the crystal at rev-vdW-DF2's lattice (a = 2.711, c = 4.276 Å), and is 6.4 Å thick, with its lowest 50% of atoms held. In rev-vdW-DF2's tests of this slab with Cl, CO and an adatom, a finer k-mesh than the energies' moved an energy of adsorption by up to 0.01 eV (0.5%), a wider cell (where the site was the same) by 0.01 eV (0.6%), and more held layers by 0.07 eV (3.3%), where the percentages are of those energies' mean size.", "method": "Plane-wave PAW DFT in our DFT code. rev-vdW-DF2 made the structures and vibrations, from starts that learned potentials proposed, and r²SCAN+rVV10, optB88-vdW and RPBE are single points on those structures. optB88-vdW is close kin to rev-vdW-DF2, so their agreement shows little. RPBE has no dispersion, so it binds large fragments too weakly, to the slab and to each other. A star marks what is adsorbed. Energies are electronic, with no zero-point energy unless they say so. PET-MAD ran with D3 dispersion. The slab is Ru100, with its lowest 50 atoms held, in a cell of 1.59 nm² by 27.5 Å, with a dipole correction. Its k-mesh is 2×2 shifted for structures and 3×3 shifted for energies, which are extrapolated from a Gaussian smearing of 0.2 eV. Each energy had a search for lower electronic states. rev-vdW-DF2's also tested for a magnet, and the other methods have spin only where it found one. In a bond or a structure the slab's atoms are marked (s) and the layer's (l), and z is from the slab's highest atom under the layer alone. Atoms count as bonded within 1.22 times the sum of their covalent radii plus 0.1 Å, and hollows of different stacking aren't told apart. Wavenumbers are with the slab held still, so by the reduced mass the stretch of a bond to one of its atoms is too low, by up to about half where that atom is much the lighter. The layer is held still too, so the stretch of a heavy atom's bond to one of its light atoms can be several times too low. The layer's copies are spectators, and whatever the equation names is added to them. Every structure has that same count, which stay whole on the slab but are arranged anew, and its energy is taken against the layer alone, as its own search arranged it, which needn't be the lowest way. What is added can squeeze the spectators into the rest of a small cell, which can cost more than on a wide face at this coverage. Only a metal atom that is added, bare or in a complex, may bond to spectators, and not if one of its ligands is their like. Any other bond to one counts as another species, and so as another step. Whether such a layer would form, or last at a process's temperature, isn't tested here. Each reactant and product is at its lowest found, in a cell of its own with the whole layer. But Ru(Me-amd)2(CO)2* was sought by landing the free molecule, so a lower form may lie behind a barrier. A path may pass through such a form, and the values still count from the given one.", "the_layer_alone_in_rev-vdW-DF2": {"copies_by_their_bonds": {"H to 3 Ru": 16}}, "search": "The learned potential PET-MAD began 18 scans and 40 guesses with the bonds half made, tried tops in 64 further arrangements of the spectators, and refined the lowest. A further search put DFT's top on the clean face among the spectators. Another search began from a low pose of Ru(Me-amd)2(CO)2* that DFT had relaxed. DFT tried only the lowest few paths, and a lower one may exist. Moves between sites, of the spectators too, are taken to be faster than the step.", "known_errors": ["Against 15 barriers of small molecules on Ru, Rh, Ir and NiAl, derived from measurements (three are those of functionals that match molecular beams, one of them RPBE), the mean absolute error was 0.41 eV (46% of the mean size) in rev-vdW-DF2, 0.50 (55%) in r²SCAN+rVV10, 0.35 (39%) in optB88-vdW and 0.16 (18%) in RPBE. On average rev-vdW-DF2 put the 7 from the gas 0.56 eV (77%) too low, the 5 splittings on the surface 0.29 eV (31%) too low and the 3 recombinations 0.28 eV (22%) too high. In rev-vdW-DF2, 29 differences between them of over 0.2 eV (0.87 on average) were 58% off, and 86% had the right sign. So rev-vdW-DF2 missed our pass mark (0.2 eV and 25%, with differences under 50% off and 85% right in sign). RPBE met it. Trends between faces are barely tested. No measured case had a halogen, a precursor or a large ligand, or was on Mo or a silicide.", "In all 26 whole reactions that were checked against tabulated enthalpies (of metal halides, carbonyls and RuO₄), all four methods put the way from the gaseous precursor to the film too far uphill, by a mean 1.6 to 1.9 eV a molecule (47% to 57% of the mean size). Their spread doesn't show this error, and how it's shared among the steps is unknown.", "That check is of clean faces. Among spectators only two values were checked, water's binding among O on Ru and CO's barrier to burning among O on Rh (with 0.44 of a layer, against the measured 0.5), and the mean absolute error was 0.18 eV (20% of the mean size) in rev-vdW-DF2, 0.33 (37%) in r²SCAN+rVV10, 0.18 (21%) in optB88-vdW and 0.27 (30%) in RPBE. These are too few for a pass.", "A lower arrangement may exist. A fragment that is no step's reactant has seldom had such a start.", "Of 161 random states and tops on covered faces, a search twice as long from another seed found one lower by over 0.1 eV for 29 (18%), by 1.12 eV at most, and only a higher one for 25. It found one for 1 of the 2 that had none.", "In 14 random cases with no spin in the narrower cells, VASP's r²SCAN+rVV10 gave the saddles' heights over their two ends within 0.008 eV of this program's on average (1.0% of their mean size), and 0.04 eV at worst."], "outcome": "The top is a saddle that was converged on DFT's forces, with a negative curvature along its mode. DFT relaxations from its two sides gave the structures before and after it. Those could stop at 0.05 eV/Å, so either may be a shelf and no true minimum.", "top_above_the_reactants_eV": {"covered": {"rev-vdW-DF2": 0.61, "r²SCAN+rVV10": 0.66, "optB88-vdW": 0.72, "RPBE": 0.69, "range": "0.11 eV, 16% of their mean size (0.11 eV without RPBE)"}, "clean": {"rev-vdW-DF2": 0.41, "r²SCAN+rVV10": 0.45, "optB88-vdW": 0.49, "RPBE": 0.46}}, "top_above_the_free_molecule_eV": {"covered": {"rev-vdW-DF2": -3.03, "r²SCAN+rVV10": -3.72, "optB88-vdW": -2.85, "RPBE": 1.15, "range": "4.87 eV, 181% of their mean size (0.87 eV without RPBE)", "signs": "differ, but only by RPBE's"}, "clean": {"rev-vdW-DF2": -4.31, "r²SCAN+rVV10": -5.08, "optB88-vdW": -4.12, "RPBE": -0.32}}, "rise_of_the_top_from_the_clean_face_eV": {"rev-vdW-DF2": 1.29, "r²SCAN+rVV10": 1.35, "optB88-vdW": 1.27, "RPBE": 1.47, "range": "0.20 eV, 15% of their mean size (0.08 eV without RPBE)", "signs": "agree"}, "entrance": "PET-MAD pressed the molecule through the layer onto the slab and lifted it off in several ways, and DFT relaxed only the highest point of the lowest one or two, with the height of its centre held and springs that keep its bonds from stretching far, which can raise it. A point whose layer then moved by over 0.8 Å is passed over, so the easiest way in may be lower. It lay 2.4 Å from the slab, and at -0.68 eV against the free molecule in rev-vdW-DF2. So no clear barrier over the gas was seen, but the potential may hide one further in.", "rates": {"about": "By transition-state theory, at kT/h over the highest in free energy of the top and the two sides, with no tunnelling, diffusion or count of equivalent paths. Where two fragments meet, a constant is per site, and is to be multiplied by both coverages. The adsorbate's atoms vibrate harmonically on a rigid slab, with imaginary modes and those under 50 cm⁻¹ raised to that, which understates the entropy of what is loosely bound. They leave out the layer's own vibrations and the entropy of its arrangements. The products apart have no energy here, so no rise to them is counted.", "°C": [200, 300, 400], "forward": {"rev-vdW-DF2_zero_point_change_to_the_top_eV": -0.16, "rev-vdW-DF2_prefactor_over_the_top_at_300_°C_per_s": "2.1e+13", "log10_rate_constant_per_s": {"rev-vdW-DF2": [8.5, 9.4, 10.1], "r²SCAN+rVV10": [7.9, 8.9, 9.6], "optB88-vdW": [7.3, 8.4, 9.2], "RPBE": [7.6, 8.7, 9.4], "range": [1.2, 1.0, 0.9], "range_without_RPBE": [1.2, 1.0, 0.9]}}, "from_the_gas": {"about": "Of an ideal gas that is trapped at every collision, and then either leaves or takes this step, on 15 sites a nm². It assumes a free way to where the path begins, which may be a ready hole in the layer, so the real chance may be orders of magnitude lower.", "collisions_per_site_and_s_at_10_Pa": [4500.0, 4100.0, 3700.0], "log10_chance_per_collision_if_the_way_in_is_free": {"rev-vdW-DF2": [0.0, 0.0, 0.0], "r²SCAN+rVV10": [0.0, 0.0, 0.0], "optB88-vdW": [0.0, 0.0, 0.0], "RPBE": [-23.7, -21.6, -20.2], "range": [23.7, 21.6, 20.2], "range_without_RPBE": [0.0, 0.0, 0.0]}}}, "in_rev-vdW-DF2": {"apart": {"Ru(Me-amd)2(CO)2*": "Ru to 2 Ru; N to 1 Ru (×3); N to 2 Ru; C to 1 Ru", "H*": "H to 3 Ru"}, "along_the_path": {"before": {"eV_against_the_top_on_the_structures_mesh": -0.54, "parting_C17–H18_Å": 1.12, "bonded": "Ru to 2 Ru; N to 1 Ru (×3); N to 2 Ru; C to 1 Ru"}, "top": {"eV_against_the_top_on_the_structures_mesh": 0.0, "parting_C17–H18_Å": 1.48, "bonded": "Ru to 2 Ru; N to 1 Ru (×3); C to 1 Ru (×2); H to 1 Ru; N to 2 Ru"}, "after": {"eV_against_the_top_on_the_structures_mesh": -0.63, "parting_C17–H18_Å": 2.32, "bonded": "Ru to 2 Ru; N to 1 Ru (×3); C to 1 Ru (×2); H to 3 Ru; N to 2 Ru"}}, "at_the_top": {"bonds_to_the_slab_Å": {"Ru1–Ru(s)": [2.79, 2.8], "N6–Ru(s)": [2.19], "N12–Ru(s)": [2.23], "C17–Ru(s)": [2.28], "H18–Ru(s)": [1.67], "N21–Ru(s)": [2.11, 2.19], "N27–Ru(s)": [2.15], "C34–Ru(s)": [2.04]}, "own_bonds_Å": {"C2–N6": 1.47, "N6–C7": 1.32, "C7–C8": 1.51, "Ru1–N12": 2.16, "C7–N12": 1.4, "N12–C13": 1.48, "C17–N21": 1.46, "Ru1–C22": 2.12, "N21–C22": 1.42, "C22–C23": 1.5, "Ru1–N27": 2.15, "C22–N27": 1.39, "N27–C28": 1.47, "Ru1–C32": 1.85, "C32–O33": 1.17, "Ru1–C34": 2.03, "C34–O35": 1.2}, "bader_charge_e": -0.87, "bader_charges_e": {"Ru1": 0.74, "C2": 0.3, "N6": -1.09, "C7": 0.94, "C8": 0.01, "N12": -1.01, "C13": 0.3, "C17": 0.18, "N21": -0.99, "C22": 0.65, "C23": 0.03, "N27": -1.0, "C28": 0.31, "C32": 0.84, "O33": -1.14, "C34": 0.69, "O35": -1.12}, "work_function_eV": {"the_layer_alone": 5.28, "with_it": 4.2}, "wavenumbers_cm-1": "903i 94i 56 67 74 93 101 107 120 133 146 153 161 186 193 209 213 232 235 247 267 271 291 306 320 325 366 368 379 394 399 406 424 446 462 471 486 501 514 522 537 542 550 559 597 639 779 785 840 921 934 992 997 1005 1009 1072 1078 1082 1085 1089 1095 1110 1119 1168 1212 1218 1259 1304 1350 1357 1368 1392 1393 1394 1407 1414 1419 1423 1427 1430 1439 1448 1454 1456 1512 1683 1879 1904 2906 2918 2920 2923 2927 2956 2972 2982 2992 2998 3011 3013 3025 3027 3063 3070 3099", "to_the_nearest_spectators_Å": ["N6–H(l) 2.22", "H14–H(l) 2.30", "N12–H(l) 2.33"], "structure_Å": "Ru1 0.00 0.00 2.42; C2 -3.66 2.61 2.97; H3 -4.50 2.21 2.38; H4 -3.67 2.13 3.96; H5 -3.83 3.69 3.08; N6 -2.41 2.34 2.23; C7 -1.28 2.48 2.89; C8 -1.22 3.08 4.27; H9 -0.63 2.47 4.96; H10 -0.74 4.06 4.20; H11 -2.21 3.22 4.70; N12 -0.06 2.16 2.27; C13 1.13 2.73 2.95; H14 2.02 2.37 2.44; H15 1.20 2.41 4.00; H16 1.13 3.83 2.89; C17 -3.50 -0.54 2.12; H18 -4.76 -0.18 1.46; H19 -3.32 0.32 2.76; H20 -4.08 -1.31 2.65; N21 -2.24 -1.12 1.65; C22 -1.35 -1.63 2.63; C23 -1.94 -2.15 3.91; H24 -2.51 -3.07 3.69; H25 -1.17 -2.40 4.65; H26 -2.62 -1.42 4.37; N27 -0.16 -2.12 2.11; C28 0.66 -3.00 2.97; H29 0.76 -2.60 3.99; H30 1.66 -3.08 2.53; H31 0.21 -4.00 3.00; C32 0.29 0.02 4.25; O33 0.50 0.02 5.40; C34 1.97 -0.21 1.99; O35 2.94 -0.44 2.66; Ru(s) -1.36 0.00 -0.02; Ru(s) 1.47 0.06 0.04; Ru(s) -2.64 2.40 0.06; Ru(s) 0.05 2.37 0.05; Ru(s) -4.03 0.04 -0.02; Ru(s) -2.64 -2.27 -0.07; Ru(s) 0.05 -2.30 -0.02; H(l) -2.67 4.15 0.97; H(l) 2.75 4.01 0.99; H(l) 0.03 4.08 0.96"}}, "notes": ["In RPBE the reactant lies above the free molecule at this structure, so barriers and rates from that state mean little there."], "doubts": ["Some of these results are doubtful; see the notes after them."], "notes_on_the_results": {"doubts": ["The top has a second imaginary mode, of 94i cm⁻¹, so a lower structure may lie near."]}, "run_times": ["a search for a fragment's layers with the learned potential PET-MAD (138 atoms): 2,236 s on 16 vCPUs (AMD EPYC).", "anneals by molecular dynamics, and relaxations with a learned potential, and not DFT (116 atoms): 110 s on one shared H100.", "relaxations with a learned potential, and not DFT (116 atoms): 1 s on one shared H100.", "rev-vdW-DF2 relaxation of a slab in our DFT code, 5 runs (116 atoms): 65 to 433 s each on 16 vCPUs (AMD EPYC, Intel Xeon).", "rev-vdW-DF2 single point on a slab in our DFT code, with a search for lower electronic states, 4 runs (116 to 151 atoms): 39 to 977 s each on 16 vCPUs (AMD EPYC).", "a search for a fragment's poses with the learned potential PET-MAD (135 atoms): 962 s on 16 vCPUs (AMD EPYC).", "a search for a step's saddles with the learned potential PET-MAD, 4 runs (135 to 151 atoms): 650 to 2,490 s each on 16 vCPUs (AMD EPYC, Intel Xeon).", "a search for a fragment's poses among spectators with the learned potential PET-MAD (151 atoms): 1,421 s on 16 vCPUs (AMD EPYC).", "rev-vdW-DF2 search for a saddle and its ends in our DFT code, with the learned potential PET-MAD choosing the steps, 2 runs (151 atoms): 1,281 to 2,056 s each on 16 vCPUs (AMD EPYC).", "r²SCAN+rVV10 single point on a slab in our DFT code, with a search for lower electronic states, 2 runs (116 to 151 atoms): 326 to 859 s each on 16 vCPUs (AMD EPYC, Intel Xeon).", "optB88-vdW single point on a slab in our DFT code, with a search for lower electronic states, 2 runs (116 to 151 atoms): 128 to 329 s each on 16 vCPUs (AMD EPYC, Intel Xeon).", "RPBE single point on a slab in our DFT code, with a search for lower electronic states, 2 runs (116 to 151 atoms): 71 to 134 s each on 16 vCPUs (AMD EPYC).", "rev-vdW-DF2 force constants of an adsorbate by finite differences in our DFT code, 6 runs (151 atoms): 1,346 to 4,747 s each on 16 vCPUs (AMD EPYC, Intel Xeon)."]}